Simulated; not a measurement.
{"formula": "TiRuIrAl", "space_group": "F-43m", "property": "large polarons", "method": {"name": "r²SCAN, by Fröhlich's model and Feynman's solution of it, from the band masses, the Born charges and the vibrations at Γ", "program": "dft", "known_error": "In our tests on six simple semiconductors and halides, the electrons' coupling lay within 20% of the value that follows from measurements in five (listed by Devreese, arXiv:cond-mat/0004497) and was half of it in CuCl (whose measured phonon we took from memory), and holes, edges of d or f bands and compounds of Pb, Bi or Po weren't tested."}, "notes": ["Spin–orbit coupling is left out. Where an edge is made of the levels of Ir, other than s levels, it can change that carrier's mass severalfold, and the other values change with the mass.", "Masses are in electron masses, at the polar phonons' energy from each band edge, and α is the Fröhlich coupling. The model leaves out short-range forces, which can trap a carrier whatever its α.", "The remaining notes are on the crystal's structure and ground state.", "In an intermetallic compound, boride, carbide or silicide of a transition metal, the gap in r²SCAN can be too wide as well as too narrow."], "caution": "Some of these results are doubtful; see the notes after them.", "structure": {"cell": {"a": 6.061}, "sites": [["Ti", "4a", 0, 0, 0], ["Ru", "4c", 0.25, 0.25, 0.25], ["Ir", "4d", 0.75, 0.75, 0.75], ["Al", "4b", 0.5, 0.5, 0.5]], "relaxed_in": "r²SCAN", "starting_structure": "a calculated one from the Open Quantum Materials Database"}, "values": {"electron_frohlich_coupling": 0.151, "electron_polaron_binding_meV": 6.2, "electron_polaron_mass_m_e": 0.47, "hole_frohlich_coupling": 0.109, "hole_polaron_binding_meV": 4.4, "hole_polaron_mass_m_e": 0.24, "mean_longitudinal_polar_phonon_meV": 41}, "ground_state": {"method": "r²SCAN", "program": "dft", "energy_above_hull_meV_per_atom": 0, "magnetic_order": "none"}, "notes_on_the_results": {"notes": ["ε∞ is 31.07 and ε₀ is 49.0, and 1/ε∞ − 1/ε₀, as a mean over directions, is 0.0118. The longitudinal polar modes that screen most lie at about 41 meV.", "Electrons, at X: the conductivity mass is 0.46, and α uses ⟨√m⟩² = 0.49. Summed over the polar modes, α is 0.15, and with a mean phonon of 41 meV the length √(ħ/2mω) is 13.8 Å. The polaron is bound by 6.2 meV, and its mass is 0.47.", "Holes, at Γ: the conductivity mass is 0.23, and α uses ⟨√m⟩² = 0.25, over 3 bands. Summed over the polar modes, α is 0.11, and with a mean phonon of 41 meV the length √(ħ/2mω) is 19.2 Å. The polaron is bound by 4.4 meV, and its mass is 0.24. By direction and band, the masses run from about 0.084 to 0.59 or more, so one mass stands for them only roughly.", "With so narrow a calculated gap, ε∞ and a light band's mass can be far off, and the polarons' values with them."]}, "run_times": {"this_property": ["r²SCAN DFPT Γ-point phonons, permittivity and Born charges with their ground state (4 atoms, 9×9×9 k-mesh, 14×14×14 k-mesh for the density and further k-points of its own for the field's response): 41 s on 4 vCPUs (AMD EPYC).", "r²SCAN single point with band energies, 2 runs (4 atoms, 432 k-points): 6 s (bands at 56 k-points) and 7 s (bands at 49 k-points) on 4 vCPUs (AMD EPYC).", "Together these used 3.6 vCPU-minutes."]}}